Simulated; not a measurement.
{"formula": "Ca2AuZnSn2", "space_group": "P-6m2", "property": "electric field gradients and quadrupole couplings", "method": {"name": "r²SCAN", "program": "dft", "known_error": "These runs use's own PAW data, which differ from the ground state's."}, "notes": ["The gradients are for atoms at rest. Vzz is the tensor's principal value of largest size. A coupling is the size of eQVzz/h, for the isotope's tabulated quadrupole moment Q (Stone, IAEA, INDC(NDS)-0833, 2021). A site's number counts its element's sites in the structure's order.", "Spin–orbit coupling is left out, which can move the gradients at and beside Au and Sn. In our tests it moved some heavy elements' by next to nothing, and Bi's in Bi₂Se₃ by over half."], "caution": "Some of these results are doubtful; see the notes after them.", "values": {"sites": {"Ca": {"Vzz_1e21_V_per_m2": 0.51, "asymmetry": 0.0, "isotope": "43Ca", "quadrupole_coupling_size_MHz": 0.499, "highest_NQR_line_MHz": 0.107}, "Au": {"Vzz_1e21_V_per_m2": 31.7, "asymmetry": 0.0, "Vzz_axis": "along c", "isotope": "197Au", "quadrupole_coupling_size_MHz": 420, "highest_NQR_line_MHz": 210}, "Zn": {"Vzz_1e21_V_per_m2": 7.21, "asymmetry": 0.0, "isotope": "67Zn", "quadrupole_coupling_size_MHz": 21.3, "highest_NQR_line_MHz": 6.38}, "Sn1": {"Vzz_1e21_V_per_m2": 3.92, "asymmetry": 0.0}, "Sn2": {"Vzz_1e21_V_per_m2": 7.86, "asymmetry": 0.0}}}, "structure": {"cell": {"a": 4.639, "c": 8.021}, "sites": [["Ca", "2g", 0, 0, 0.2426], ["Au", "1c", "1/3", "2/3", 0], ["Zn", "1f", "2/3", "1/3", 0.5], ["Sn", "1d", "1/3", "2/3", 0.5], ["Sn", "1e", "2/3", "1/3", 0]], "relaxed_in": "r²SCAN", "starting_structure": "a calculated one from the Open Quantum Materials Database"}, "ground_state": {"method": "r²SCAN", "program": "dft", "energy_above_hull_meV_per_atom": 60, "magnetic_order": "none"}, "notes_on_the_results": {"notes": ["By Löwdin's projections in the DFT code, Au's d orbitals hold 9.66 electrons, and dxy + dx²−y² − (dxz + dyz)/2 − dz² is −0.09, with z along the axis of Vzz. These counts move charge from anions to cations, so they compare only between sites with like neighbours, and to about 0.03 electron. A positive imbalance makes Vzz more positive, but uneven p orbitals, which aren't counted, often outweigh it.", "The gradient at Au is less sure than the known error says. Those of linear gold(I) were 11 to 38% too small, and those of square-planar gold(III) up to 1.9 mm/s off, most of all where the measured one is near zero.", "At Ca, Zn, Sn1 and Sn2, a coarser mesh of k-points may change the gradient by up to a quarter, or by 0.04 × 10²¹ V/m² where it is small."]}, "run_times": {"this_property": ["r²SCAN single point with electric field gradients (6 atoms, 3,000 k-points): 1.8 min on 4 vCPUs (Intel Xeon).", "r²SCAN single point with electric field gradients on a coarser k-mesh as a check (6 atoms, 1,568 k-points): 60 s on 4 vCPUs (Intel Xeon).", "r²SCAN single point (6 atoms, 847 k-points): 20 s on 4 vCPUs (AMD EPYC).", "Together these used 12 vCPU-minutes."]}}